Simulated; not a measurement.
{"formula": "V2O5", "space_group": "P2_1/m", "property": "band gap under pressure", "method": {"name": "r²SCAN+rVV10, from cells of slightly less and more volume with the shape and atoms relaxed, at 0 K", "program": "dft", "known_error": "In our tests of r²SCAN on nine mostly stiff crystals without moments, the gap's dE/d ln V was on average 1.0 eV from the measured one and its dE/dP 7 meV per GPa, though a soft crystal's error per GPa can be many times that."}, "notes": ["Its molecules, chains or layers are only weakly bound to one another, so the modulus, and any slope per GPa, is rough.", "The remaining notes are on the crystal's structure and ground state.", "The measured crystal that matches it was made under high pressure, and may be only metastable at normal pressure.", "A real form can lie above another if it is made at high pressure or temperature. DFT can also misrank two forms, as r²SCAN puts rutile above anatase, and hcp Co above bcc.", "The gap in r²SCAN+rVV10 is typically 20 to 30% too narrow, by our tests."], "caution": "Some of these results are doubtful; see the notes after them.", "values": {"gap_slope_with_pressure_meV_per_GPa": -11.5, "gap_slope_with_log_volume_eV": 0.51, "least_direct_gap_slope_with_log_volume_eV": -0.05, "hydrostatic_bulk_modulus_GPa": 44.1}, "measured": ["Measured on V2O5 (Pmmn): bulk modulus 50 GPa."], "structure": {"cell": {"a": 6.261, "b": 3.537, "c": 7.043, "beta": 90.46}, "sites": [["V", "2e", 0.1954, 0.25, 0.4002], ["V", "2e", 0.742, 0.25, 0.2181], ["O", "2e", 0.0369, 0.25, 0.1983], ["O", "2e", 0.261, 0.25, 0.6958], ["O", "2e", 0.4397, 0.25, 0.3242], ["O", "2e", 0.6765, 0.25, 0.0038], ["O", "2e", 0.8542, 0.25, 0.5325]], "relaxed_in": "r²SCAN+rVV10", "starting_structure": "a measured one from the Crystallography Open Database"}, "ground_state": {"method": "r²SCAN+rVV10", "program": "dft", "energy_above_hull_meV_per_atom": 16, "band_gap_eV": 1.8, "magnetic_order": "none"}, "notes_on_the_results": {"notes": ["With 2% less and more volume (steps of 0.02 in ln V), and the shape and atoms relaxed, the pressure changes by +0.99 and −0.77 GPa, which is a bulk modulus of 44.1 GPa. Each 1% of volume changes a by 0.14%, b by 0.00% and c by 0.86%, and the angles too.", "The r²SCAN+rVV10 gap changes by −10 meV when squeezed and by +10 meV when stretched, so dE/d ln V is 0.51 eV and dE/dP is −11.5 meV per GPa.", "The least direct gap changes by +2 meV when squeezed and by 0 meV when stretched, so its dE/d ln V is −0.05 eV and its dE/dP is 1.2 meV per GPa. The two sides differ, so that slope is rough.", "A slope of under 1 eV in the volume is within the method's error, so even its sign is unsure.", "The remaining notes are on the crystal's structure and ground state.", "The crystal lies 16 meV per atom above another structure of this formula, one from our own calculations in space group P4/n."]}, "run_times": {"this_property": ["r²SCAN+rVV10 relaxation in a fixed cell, 7 runs (14 atoms, 252 k-points): from 22 s (3 steps) to 88 s (10 steps) on 16 vCPUs, summing to 6.2 min.", "r²SCAN+rVV10 single point with band energies, 3 runs (14 atoms, 60 k-points): from 4 s (bands at 61 k-points) to 8 s (bands at 75 k-points) on 16 vCPUs, summing to 17 s.", "Together these used 1.7 vCPU-hours."]}}